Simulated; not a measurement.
{"title": "Mg dissolved in NbAl₃", "series": ["Guests in NbAl₃, on the Al site", "Guests in NbAl₃, on the Nb site", "Mg in intermetallic compounds, on a host atom's site"], "method": "Plane-wave PAW DFT in our DFT code, in a neutral periodic cell of the ideal crystal, of fixed size, at 0 K, with no zero-point energy or spin–orbit coupling. The learned potential PET-OMat-S 1.0 proposed starting structures, and gives none of the values. r²SCAN relaxed them with quicker settings: a 2×2×2 k-mesh, a smearing of 0.2 eV, coarser grids, larger cores for a host's late metals, and plane waves that fade out around 390 eV. r²SCAN's energies are single points at those structures, on a 6×6×5 mesh (interpolated from a coarser one) with that cutoff at 390 eV and a search for lower electronic and magnetic states, and are extrapolated from a smearing of 0.1 eV to none. PBEsol, RPBE and optB86b-vdW gave single points on the coarse mesh, with spin only where r²SCAN has moments and with those structures stretched to each one's own lattice, and take r²SCAN's correction for the mesh.", "definitions": "A solution energy is that of putting one guest atom in the crystal, and is positive where that costs energy. The guest comes from hexagonal close-packed Mg. A removed host atom goes to a reservoir at either of two limits. Each is where the host meets that pure element (body-centred cubic Nb; face-centred cubic Al) or, if that comes first, where the other element's vacancies cost nothing. Each method has its own limits, which are named as in r²SCAN. These are outer bounds, which ignore antisites, the host's other compounds and any that the guest would form. A relaxation volume is by how much the defect would swell the crystal at a fixed shape (which the bulk modulus also assumes), from the cell's pressure. The strain energy is roughly what that swelling would take off the solution energy, and hasn't been taken off. A route's highest saddle includes the making of any vacancy, and so is its activation energy in equilibrium, along its easiest direction. Routes and sites that aren't listed aren't compared, and may be lower.", "known_errors": "These solution energies haven't been checked against measurements. In compounds, activation energies were on average 51% off the measured ones, and 9 of 10 were too high. That misses our mark for the values. In tests, a final mesh 1.6 times as dense moved 9 solution energies by 0.03 eV on average (0.9% of their size, and 0.06 eV at most). Cells of twice the size moved 15 solution energies by 0.05 eV on average (1.4% of their size, and 0.19 eV at most). VASP in our DFT code's place moved 9 solution energies by 0.01 eV on average (0.3% of their size, and 0.03 eV at most).", "host": {"name": "NbAl₃", "structure": "TiAl₃ type", "space_group": "I4/mmm (139)", "r²SCAN lattice constants, Å": [3.835, 3.835, 8.579], "r²SCAN bulk modulus, GPa": 136, "supercell": "108 sites, at least 11.5 Å from their images", "formation energy, eV per atom": {"r²SCAN": -0.48, "PBEsol": -0.42, "RPBE": -0.42, "optB86b-vdW": -0.42}, "r²SCAN mean Bader charges, e": {"Nb": -0.58, "Al": 0.19}, "r²SCAN chemical potentials, in eV from the pure elements'": {"Nb-rich": {"Nb": 0.0, "Al": -0.64}, "Al-rich": {"Nb": -1.93, "Al": 0.0}}}, "sites": {"on the Nb site": {"solution energy, eV": {"against pure Nb": {"r²SCAN": 2.88, "PBEsol": 2.61, "RPBE": 2.56, "optB86b-vdW": 2.56}, "Nb-rich": {"r²SCAN": 2.88, "PBEsol": 2.61, "RPBE": 2.56, "optB86b-vdW": 2.56}, "Al-rich": {"r²SCAN": 0.95, "PBEsol": 0.91, "RPBE": 0.89, "optB86b-vdW": 0.88}}, "agreement": "r²SCAN, PBEsol, RPBE and optB86b-vdW put its value against pure Nb from 2.56 to 2.88 eV, a spread of 11% of r²SCAN's value.", "in r²SCAN": {"guest's nearest atoms' distances, Å": {"Al": [2.76, 2.76, 2.76, 2.76, 2.92, 2.92, 2.92, 2.92, 2.92, 2.92, 2.92, 2.92]}, "guest's Bader charge, e": 1.58, "guest's Bader volume, Å³": 5.6, "guest's moment, μB": 0.0, "relaxation volume, Å³": 5.7, "those distances in the perfect crystal, Å": {"Al": [2.71, 2.71, 2.71, 2.71, 2.88, 2.88, 2.88, 2.88, 2.88, 2.88, 2.88, 2.88]}, "guest's distance from the site, Å": 0.0, "largest move of a host atom, Å": 0.05, "strain energy of the fixed cell, eV": 0.01, "atoms around the guest (x y z from it, Å)": "Al -1.95 -1.95 0.00; Al 1.95 -1.95 0.00; Al 1.95 1.95 0.00; Al -1.95 1.95 0.00; Al 0.00 -1.95 -2.16; Al 0.00 -1.95 2.17; Al -1.95 0.00 2.16; Al -1.96 0.00 -2.16; Al 1.96 0.00 2.16; Al 1.96 0.00 -2.16; Al 0.00 1.96 2.16; Al 0.00 1.96 -2.16"}}, "on the Al site": {"solution energy, eV": {"against pure Al": {"r²SCAN": 0.92, "PBEsol": 0.87, "RPBE": 0.83, "optB86b-vdW": 0.81}, "Nb-rich": {"r²SCAN": 0.27, "PBEsol": 0.3, "RPBE": 0.27, "optB86b-vdW": 0.26}, "Al-rich": {"r²SCAN": 0.92, "PBEsol": 0.87, "RPBE": 0.83, "optB86b-vdW": 0.81}}, "agreement": "r²SCAN, PBEsol, RPBE and optB86b-vdW put its value against pure Al from 0.81 to 0.92 eV, a spread of 12% of r²SCAN's value.", "in r²SCAN": {"guest's nearest atoms' distances, Å": {"Nb": [2.77, 2.77, 2.77, 2.77], "Al": [2.88, 2.88, 2.88, 2.88, 2.88, 2.88, 2.88, 2.88]}, "guest's Bader charge, e": 1.51, "guest's Bader volume, Å³": 5.4, "guest's moment, μB": 0.0, "relaxation volume, Å³": 4.2, "those distances in the perfect crystal, Å": {"Nb": [2.71, 2.71, 2.71, 2.71], "Al": [2.88, 2.88, 2.88, 2.88, 2.88, 2.88, 2.88, 2.88]}, "guest's distance from the site, Å": 0.0, "largest move of a host atom, Å": 0.06, "strain energy of the fixed cell, eV": 0.0, "atoms around the guest (x y z from it, Å)": "Nb -1.96 -1.96 0.00; Nb 1.96 1.96 0.00; Nb 1.96 -1.96 0.00; Nb -1.96 1.96 0.00; Al 1.93 0.00 2.14; Al 0.00 1.93 2.14; Al 0.00 -1.93 2.14; Al -1.93 0.00 2.14; Al -1.93 0.00 -2.14; Al 0.00 1.93 -2.14; Al 0.00 -1.93 -2.14; Al 1.93 0.00 -2.14", "each Wyckoff site's energy over the lowest, with the quicker settings, eV": [["2b", 0.0], ["4d", 0.16]]}}}, "compared": {"Nb-rich": {"lowest of these sites": {"r²SCAN": "Al site", "PBEsol": "Al site", "RPBE": "Al site", "optB86b-vdW": "Al site"}, "each route's highest saddle over the guest on its lowest site, eV": {"by Al vacancies": {"r²SCAN": 3.0, "PBEsol": 2.74, "RPBE": 2.52, "optB86b-vdW": 2.6}}}, "Al-rich": {"lowest of these sites": {"r²SCAN": "Al site", "PBEsol": "Al site", "RPBE": "Al site", "optB86b-vdW": "Al site"}, "each route's highest saddle over the guest on its lowest site, eV": {"by Al vacancies": {"r²SCAN": 3.64, "PBEsol": 3.31, "RPBE": 3.08, "optB86b-vdW": 3.16}}}}, "run_times": ["r²SCAN relaxation of the perfect supercell, in our DFT code (108 atoms): 38 s on 16 vCPUs (AMD EPYC).", "r²SCAN single points at the full cutoff, on the fine mesh with a search for lower electronic states, and on the coarse mesh, in our DFT code, 3 runs (108 atoms): 26 to 27 s each on one H100.", "single points in PBEsol, RPBE, optB86b-vdW, in our DFT code, 3 runs (108 atoms): 9 to 12 s each on one H100.", "relaxations of a reference crystal or molecule in each functional, in our DFT code, 8 runs (1 to 4 atoms): 5 to 50 s each on 8 vCPUs (AMD EPYC, Intel Xeon).", "a search for single sites' forms with the learned potential PET-OMat-S 1.0, which only proposes structures, 2 runs (108 atoms): 48 to 84 s each on 4 vCPUs (AMD EPYC).", "r²SCAN relaxations of one site, in our DFT code, 2 runs (108 atoms): 58 to 89 s each on 8 vCPUs (AMD EPYC 9755)."]}